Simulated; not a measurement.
{"title": "Selective deposition: binding and first reactions of HfCl₄ [hafnium tetrachloride] on bare cubic TaN(100), distorted", "notation": "A star marks what is bound to the surface.", "series": [{"series": "Selective deposition: HfCl₄ [hafnium tetrachloride] on each surface", "what_changes": "the surface"}, {"series": "Selective deposition: each precursor on bare cubic TaN(100), distorted", "what_changes": "the precursor"}], "method": {"slab": "The slab was cut from the bulk crystal, with 3 atomic layers. The lowest is held at the bulk's places. The best arrangements from annealing with the learned potential PET-MAD-S were at most 0.01 eV lower in DFT. For this record DFT relaxed all but the 32 held atoms of the slab's 96 (Ta₄₈N₄₈), in a periodic cell of 12.41 by 12.41 Å at 90° (1.54 nm²) that is 22.5 Å high.", "dft": "Plane-wave PAW DFT, with a cutoff of 510 eV (around which the plane waves fade out), a 3×3 mesh of k-points centred on Γ, Gaussian smearing of 0.2 eV and a dipole correction. Each gas is one molecule in a box, at the same cutoff. Structures were converged on r²SCAN+rVV10's own forces, to 0.03 eV/Å unless a doubt says otherwise, by our optimiser, in which a learned potential only chooses the next point. Each energy is then a single point with a search for lower electronic states, magnetic ones included. The values in optB88-vdW, rev-vdW-DF2 and RPBE are such single points on r²SCAN+rVV10's structures, and not those methods' own minima or saddles. RPBE has no dispersion term, so can put a state that dispersion binds, as it does a large adsorbed molecule, far too high.", "search_for_poses": "Poses of the whole molecule were proposed by the learned potential PET-MAD-S 1.6.0 and another learned potential, from 208 starts and by brief heating. DFT relaxed 6 of the lowest. The bound state is the lowest that stayed whole, of those and of the reactions' own starts, and a lower one may exist.", "search_for_reactions": "The sorts of reaction were chosen by rule, from the molecule's groups and the face's sites. Each was searched with the potential PET-MAD (PET-MAD-S 1.6, learned from r²SCAN without spin), with D3(BJ) added, from many docked starts at a few sites of each kind and from the lowest poses, by climbing from half-made bonds and by driving them. It would flatten this face, so its forces on the face's atoms were shifted to vanish at DFT's structure. DFT followed the likeliest paths of the likeliest sorts, going by their tops and by how firmly their products are held. A product is its own path's, where one was joined, and a lower one may lie at another site. No barrier was searched for between the gas, the bound state and a path's own start. A lower path, or another reaction altogether, may exist.", "warnings": "The optimiser's points go through the program's interface for dynamics, which can warn of a trajectory's energy whenever the search jumps to an unrelated structure. A real change of electronic state at a given structure shows against its single point, and is then listed as a doubt.", "states": "All of these are r²SCAN+rVV10's, unless a key names another method. An atom's number is its place in the cell, and a bonded neighbour is any atom within about 1.3 times the sum of the covalent radii, which at a saddle can be a mere contact. An imaginary wavenumber is from DFT's curvature along a direction that the optimiser's model gave, so its size is a lower limit. Atoms' moments are Hirshfeld's. Where a molecule has no bound empty level, its LUMO is a state of its box. A d band's centre is taken from 10 eV below the Fermi level to 5 eV above. The dipole is the whole cell's, and is positive where its positive end is on top. Lists of vibrations hold the other atoms still, and so can give a smaller imaginary one. Positions are those of the molecule and the atoms that hold it, with the vacuum along +z."}, "known_errors": ["This method's transition states missed our check against measurements: r²SCAN+rVV10 put 18 of 19, mostly of small molecules on silicon and metals, lower against the gas than experiments do, and was off by 0.38 eV on average (76% of their mean size, or 3.7 decades in a rate at 250 °C), and rev-vdW-DF2 by 0.30 eV (59%). A second check judged r²SCAN+rVV10's mean errors by pass marks that we fixed beforehand. Its measurements are mostly of small molecules, and its desorptions mostly of weakly bound ones, near 200 K. The 55 free-energy barriers to desorption from metals were 22% off, mostly too high, which passes, but is no better than guessing one value for all (rev-vdW-DF2 was 30% off, mostly too low, and misses). Without Au and Ag r²SCAN+rVV10's error is 32%, which would miss. The 31 on bare oxides and graphite were 18% off, which passes (rev-vdW-DF2 was 29% off, and misses). The 20 prefactors of desorption were 1.5 decades off, mostly too high, which only just passes, but is no better than guessing one value for all. The 16 free-energy barriers to a first reaction on metals were 26% off, mostly too low, which misses (rev-vdW-DF2 was 26% off, mostly too low, and misses). The 14 free-energy barriers to a layer's decomposition on metals were 51% off, mostly too high, which misses, and is no better than guessing one value for all (rev-vdW-DF2 was 50% off, and misses). The worst was four times too high, in a perfect layer that left its fragments no free site, and 3 more layers gave no value. The 10 chances that a precursor reacts at a collision were 4.2 decades off, too high in 8, which misses, and is no better than guessing one value for all (rev-vdW-DF2 was 4.0 decades off, too high in 8, and misses). About half of those references are our estimates from the dose that saturates a face, whereas the calculation is for its best site. The 12 chances that H₂ or CH₄ reacts at a collision with a metal were 1.6 decades off, too high in 12, which passes (rev-vdW-DF2 was 1.0 decades off, too high in 10, and passes). The 43 full layers' densities were 27% off, which misses. On metals the outcome was right for 42 of 43 molecules that react on heating, and 18 of 27 that leave whole, which misses. Another 5 of its slowest cases hadn't ended. No rate was checked for a precursor of Mo, Ru or Hf, on a native oxide, or for any precursor on a layer.", "In r²SCAN+rVV10, 39 bound states moved by 0.02 eV on average (1% of the binding), and by 0.2 eV at most. The tops of 34 fastest reactions moved by 0.11 eV (11% of the barrier): four were lower by 0.1 to 0.5 eV, and three were higher, the worst by 0.8 and 1.2 eV. Once a slower reaction's top fell by 0.5 eV, which made it the fastest. Both searches share their potentials and their rules for sites, so they can miss the same path.", "Outside the rates, energies are electronic ones, extrapolated to no smearing, with no zero-point, thermal or entropy terms and no spin–orbit coupling. They hold for this slab and coverage, and the slab's size wasn't varied for this case.", "The face is one ideal slab, without steps, defects or impurities other than any that its description names, and it carries one such molecule in each cell.", "These are calculated steps on ideal slabs, and no forecast of whether or where a film grows, even where the methods agree. A rule that we built on such steps called 22 of 50 published cases of selective deposition rightly (44%), where always saying “no selectivity” gets 25.", "The TaN(100) slab isn't in its lowest form. The values here count from the slab as it was prepared, unless they say otherwise. We didn't test whether a state has taken a lower form.", "Our TaN(100) has only three planes, which may be too few. "], "doubts": ["Real cubic TaN has vacancies. This perfect, thin slab distorts, which lifts one top N in four and lowers the energy by about 0.17 eV for each top Ta. That pattern is this cell's, not a measured one, and an adsorbate can change it."], "binding": {"value": {"quantity": "adsorption energy, which is negative where it binds. With its sign turned it's the barrier to desorption, if none lies in the way of adsorption", "eV": {"r²SCAN+rVV10": -4.22, "optB88-vdW": -3.67, "rev-vdW-DF2": -3.62, "RPBE": -1.54}, "agreement": "The slab's 3 methods with dispersion agree on the sign, and span 0.60 eV, or 14% of r²SCAN+rVV10's value. RPBE, without dispersion, has the same sign as r²SCAN+rVV10."}, "relaxed_poses_above_the_lowest_in_r²SCAN+rVV10_eV": "0.00, 0.00, 0.00, 0.32, 0.36, 0.64. These are the relaxations' own energies, before any search for a lower magnetic state.", "held_by": "1 bond between its Hf and the face's N and 4 bonds between its Cl and the face's Ta", "shortest_distances_Å": {"its Hf to the face's N": 2.07, "its Cl to the face's Ta": 2.53}, "its_most_stretched_bond": "Hf–Cl, by 9%", "states": {"the surface alone": {"bonded_neighbours_Å": {"Ta72": "N56 2.12, N83 2.15, N84 2.19, N87 2.20, N88 2.38", "N83": "Ta72 2.15, Ta71 2.15, Ta68 2.15, Ta67 2.15, Ta40 2.69"}, "bader_charges_e": {"Ta72": 1.82, "N83": -1.67}, "moments_muB": {"cell": 0.12, "Ta72": -0.01, "N83": 0.0}, "work_function_eV": 3.34, "d_band_centres_from_the_fermi_level_eV": {"Ta72": -0.02}, "dipole_e_Å": 0.33}, "the free molecule": {"bonded_neighbours_Å": {"Hf97": "Cl101 2.30, Cl98 2.30, Cl100 2.30, Cl99 2.30"}, "bader_charges_e": {"Hf97": 2.39}, "homo_lumo_gap_eV": {"r²SCAN+rVV10": 5.88}}, "the bound molecule": {"bonded_neighbours_Å": {"Ta72": "N87 2.21, N56 2.24, N84 2.27, N88 2.29, N83 2.30, Cl101 2.53", "N83": "Hf97 2.07, Ta40 2.17, Ta68 2.22, Ta67 2.22, Ta71 2.30, Ta72 2.30", "Hf97": "N83 2.07, Cl100 2.47, Cl101 2.47, Cl98 2.51, Cl99 2.51"}, "bader_charges_e": {"Ta72": 1.78, "N83": -1.88, "Hf97": 2.01, "sum over the atoms from the gas": -0.74}, "moments_muB": {"cell": 0.77, "Ta72": 0.0, "N83": 0.0, "Hf97": 0.0}, "work_function_eV": 3.6, "dipole_e_Å": 0.04}}, "vibrations": {"method": "r²SCAN+rVV10, harmonic, with imaginary wavenumbers written as negative", "moving_atoms": "Cl4HfN", "zero_point_energy_less_the_reactants_eV": 0.05, "wavenumbers_per_cm": [565, 504, 490, 304, 297, 283, 269, 211, 197, 196, 186, 151, 134, 130, 125, 91, 69, 64]}, "positions_Å": "Ta40 6.41 12.41 8.27; N56 7.77 14.14 8.14; Ta67 4.60 10.69 10.25; Ta68 4.60 14.13 10.25; Ta71 7.77 10.96 10.36; Ta72 7.78 13.86 10.36; N83 6.00 12.41 10.40; N84 6.26 15.54 10.46; N87 9.45 12.41 10.32; N88 9.35 15.53 10.32; Hf97 6.30 12.41 12.45; Cl98 4.52 10.67 12.82; Cl99 4.52 14.14 12.82; Cl100 8.02 10.70 12.87; Cl101 8.02 14.12 12.87"}, "notes_on_the_binding": ["In optB88-vdW the atoms' moments differ much from r²SCAN+rVV10's in the surface alone and the bound molecule.", "In rev-vdW-DF2 the atoms' moments differ much from r²SCAN+rVV10's in the surface alone and the bound molecule.", "In RPBE the atoms' moments differ much from r²SCAN+rVV10's in the surface alone and the bound molecule."], "reactions": [{"sort": "scission of its Hf–Cl bond", "equation": "HfCl₄ → HfCl₃* + Cl*", "outcome": "DFT joined no sound path from the reactants to the product. A proposed top converged to a saddle, which wasn't followed down, and is given as an approximate top. The products were searched for apart. The product has a lower form, which a learned potential found and DFT relaxed, and the way to it wasn't calculated. The reaction energy is that form's.", "doubts": ["Some of these results are doubtful; see the notes after them."], "values": [{"quantity": "barrier, from the bound molecule to the approximate top", "eV": {"r²SCAN+rVV10": 1.25, "optB88-vdW": 1.17, "rev-vdW-DF2": 1.21, "RPBE": 1.17}, "agreement": "The slab's 3 methods with dispersion span 0.08 eV, or 6% of r²SCAN+rVV10's value."}, {"quantity": "energy of the approximate top, from the reactants apart", "eV": {"r²SCAN+rVV10": -2.98, "optB88-vdW": -2.5, "rev-vdW-DF2": -2.41, "RPBE": -0.36}, "agreement": "The slab's 3 methods with dispersion agree on the sign, and span 0.57 eV, or 19% of r²SCAN+rVV10's value. RPBE, without dispersion, has the same sign as r²SCAN+rVV10."}, {"quantity": "reaction energy with all the products on the surface, from the reactants apart", "eV": {"r²SCAN+rVV10": -3.59, "optB88-vdW": -3.05, "rev-vdW-DF2": -2.85, "RPBE": -1.22}, "agreement": "The slab's 3 methods with dispersion agree on the sign, and span 0.74 eV, or 21% of r²SCAN+rVV10's value. RPBE, without dispersion, has the same sign as r²SCAN+rVV10."}], "notes": ["In optB88-vdW the atoms' moments differ much from r²SCAN+rVV10's in the surface before the step, the surface after the step, the approximate top and the settled product.", "In rev-vdW-DF2 the atoms' moments differ much from r²SCAN+rVV10's in the surface before the step, the surface after the step, the approximate top and the settled product.", "In RPBE the atoms' moments differ much from r²SCAN+rVV10's in the surface before the step, the surface after the step, the approximate top and the settled product."], "states": [{"state": "the approximate top", "lengths_Å": {"Hf97–Cl100": 3.65, "Cl100–Ta71": 2.86}, "bonded_neighbours_Å": {"Ta71": "N87 2.20, N86 2.23, N55 2.34, N82 2.35, N83 2.36, Cl100 2.86", "Hf97": "N83 2.04, Cl101 2.45, Cl98 2.48, Cl99 2.57", "Cl100": "Ta75 2.57, Ta71 2.86"}, "bader_charges_e": {"Ta71": 1.51, "Hf97": 1.85, "Cl100": -0.69}, "moments_muB": {"cell": 0.62, "Ta71": 0.01, "Hf97": 0.01, "Cl100": 0.0}, "work_function_eV": 3.66, "dipole_e_Å": -0.01}, {"state": "the settled product", "bonded_neighbours_Å": {"Ta74": "N90 1.92, N85 2.15, N58 2.16, N86 2.21, N89 2.28", "Hf97": "N90 1.94, Cl100 2.47, Cl99 2.48, Cl101 2.48", "Cl98": "Ta70 2.39"}, "bader_charges_e": {"Ta74": 2.01, "Hf97": 1.84, "Cl98": -0.67}, "moments_muB": {"cell": 0.03, "Ta74": 0.0, "Hf97": 0.0, "Cl98": 0.0}, "work_function_eV": 3.77, "dipole_e_Å": -0.08}], "vibrations_at_its_top": {"method": "r²SCAN+rVV10, harmonic, with imaginary wavenumbers written as negative", "moving_atoms": "Cl4HfN", "zero_point_energy_less_the_reactants_eV": 0.03, "wavenumbers_per_cm": [601, 485, 425, 307, 285, 242, 228, 200, 186, 175, 144, 141, 128, 114, 96, 70, 67, -64]}, "positions_Å": {"the approximate top": "N55 7.70 10.67 8.11; Ta67 4.62 10.65 10.25; Ta68 4.58 14.10 10.24; Ta71 7.89 10.97 10.43; Ta72 7.78 13.88 10.37; Ta75 10.90 10.81 10.32; N82 6.26 9.27 10.45; N83 6.01 12.40 10.44; N86 9.27 9.22 10.28; N87 9.45 12.52 10.25; Hf97 6.38 12.31 12.44; Cl98 4.69 10.54 12.87; Cl99 4.51 14.05 12.79; Cl100 9.73 10.86 12.61; Cl101 8.04 14.06 12.90", "the settled product": "N55 7.74 10.69 8.12; Ta70 7.62 7.69 10.39; Ta71 7.67 10.98 10.22; Ta75 11.04 10.69 10.46; Ta78 13.72 7.90 10.45; Ta79 13.98 10.86 10.37; N82 6.22 9.34 10.52; N83 6.20 12.43 10.87; N86 9.24 9.34 10.33; N87 9.32 12.41 10.33; N90 11.76 8.69 11.49; Hf97 12.82 9.71 12.75; Cl98 7.86 7.61 12.77; Cl99 14.26 7.71 12.99; Cl100 14.58 11.43 12.86; Cl101 10.83 11.17 13.01"}, "notes_on_the_results": {"doubts": ["Its saddle is DFT's version of a proposed path's top, and wasn't joined to the reactants and the product, so a higher one may lie on the way.", "The single point of the surface after the step has a force of 0.12 eV/Å, where the run that made its structure had 0.03. That run had no spin, and the single point has moments.", "The single point of the settled product has a force of 0.20 eV/Å, where the run that made its structure had 0.03. That run had no spin, and the single point has moments."]}}], "rates": {"about": "Rates are by transition-state theory, from each named method's energies on r²SCAN+rVV10's structures, with a value for each temperature. The spread is the range of the methods' logarithms. rev-vdW-DF2 and optB88-vdW are close kin, so their agreement shows little. Gases are ideal, with their translation, rigid rotation, symmetry number and spin. Calculated vibrations are r²SCAN+rVV10's harmonic ones, of the whole molecule and of the surface's light atoms that it engages. A small imaginary one counts as real, and any under 50 cm⁻¹ is raised to that. Every site is taken to cover 0.2 nm², to match the calculated one, to ignore its neighbours and to trap each molecule that strikes it while it's empty. Desorption follows from that by detailed balance. “At once” marks a constant over kT/h, about 10¹³ s⁻¹, where this theory fails and no spread is given. A reaction's rate is how fast an unreacted site is converted for good, if that were its only reaction. A product can fall back until its by-product leaves, or until a further step uses it up, which is assumed to take a second. Only the time that a site spends unreacted is counted, so a rate can exceed that step's. The rate includes the wait for a molecule, so it can't exceed the collisions, and methods that all reach that limit may still differ on the barrier. Tunnelling, other conformers and a weakly bound molecule's free gliding are left out, so the spread isn't the whole error. These are single steps on an ideal face, and not rates of growth.", "celsius": [150, 250, 350, 450], "gas_pressure_Pa": 10, "log10_collisions_with_a_site_per_second": [4.2, 4.1, 4.1, 4.0], "the_whole_molecule": {"vibrations": "calculated", "entropy_of_adsorption_J_per_mol_K_at_250_C_and_1_bar": -208, "desorption": {"log10_prefactor_per_second_at_250_C": 18.7, "arrhenius_activation_energy_eV_at_250_C": {"r²SCAN+rVV10": 4.11, "rev-vdW-DF2": 3.51, "optB88-vdW": 3.56}, "log10_rate_constant_per_second": {"r²SCAN+rVV10": [-30.2, -20.8, -14.5, -9.9], "rev-vdW-DF2": [-23.0, -15.0, -9.6, -5.7], "optB88-vdW": [-23.7, -15.5, -10.1, -6.1], "spread": [7.2, 5.8, 4.9, 4.2]}}, "log10_share_of_sites_taken_if_it_did_not_react": {"r²SCAN+rVV10": [0.0, 0.0, 0.0, 0.0], "rev-vdW-DF2": [0.0, 0.0, 0.0, 0.0], "optB88-vdW": [0.0, 0.0, 0.0, 0.0], "spread": [0.0, 0.0, 0.0, 0.0]}}, "reactions": [{"equation": "HfCl₄ → HfCl₃* + Cl*", "note": "An approximate top stands in for its transition state, so its rate is rough. By r²SCAN+rVV10 at 150 °C its product mostly falls back, so its rate rests on the assumed further step, and would be higher if that is quicker.", "vibrations": "calculated", "over_its_transition_state_from_the_bound_molecule": {"log10_prefactor_per_second_at_250_C": 13.0, "arrhenius_activation_energy_eV_at_250_C": {"r²SCAN+rVV10": 1.24, "rev-vdW-DF2": 1.21, "optB88-vdW": 1.17}, "log10_rate_constant_per_second": {"r²SCAN+rVV10": [-1.8, 1.0, 3.0, 4.4], "rev-vdW-DF2": [-1.4, 1.4, 3.2, 4.6], "optB88-vdW": [-0.9, 1.8, 3.6, 4.9], "spread": [0.9, 0.8, 0.6, 0.5]}}, "log10_reverse_rate_constant_per_second": {"r²SCAN+rVV10": [5.1, 6.4, 7.4, 8.1], "rev-vdW-DF2": [7.1, 8.1, 8.7, 9.2], "optB88-vdW": [5.9, 7.1, 7.9, 8.5], "spread": [2.0, 1.7, 1.3, 1.1]}, "log10_rate_of_first_reaching_its_product_per_site_per_second": {"r²SCAN+rVV10": [-1.8, 1.0, 2.9, 3.9], "rev-vdW-DF2": [-1.4, 1.4, 3.2, 3.9], "optB88-vdW": [-0.9, 1.8, 3.5, 4.0], "spread": [0.9, 0.8, 0.6, 0.1]}, "log10_rate_per_site_per_second": {"r²SCAN+rVV10": [-6.9, -5.4, -4.4, -3.7], "rev-vdW-DF2": [-8.5, -6.7, -5.5, -4.6], "optB88-vdW": [-6.8, -5.3, -4.4, -3.6], "spread": [1.7, 1.4, 1.1, 1.0]}}]}, "run_times": ["placing of the adsorbate's starts, by geometry alone: 2 s on 4 vCPUs (Intel Xeon).", "relaxations with a learned potential, and not DFT, 2 runs (101 atoms): 2 to 30 s each on one shared H100.", "anneals by molecular dynamics, and relaxations with a learned potential, and not DFT, 2 runs (101 atoms): 42 to 43 s each on one shared H100.", "search for poses with the learned potential PET-MAD-S 1.6.0 and D3 (101 atoms): 655 s on 16 vCPUs (Intel Xeon).", "r²SCAN+rVV10 relaxation, with the learned potential PET-MAD choosing the steps, 9 runs (96 to 101 atoms): 439 to 1,079 s each on 16 vCPUs (AMD EPYC, Intel Xeon).", "r²SCAN+rVV10 single point, with a search for lower electronic states, 6 runs (96 to 101 atoms): 3,197 to 15,180 s each on 32 vCPUs (AMD EPYC, Intel Xeon).", "r²SCAN+rVV10 relaxation of a molecule in the DFT code, with the learned potential PET-MAD choosing the steps (5 atoms): 25 s on 8 vCPUs (AMD EPYC).", "r²SCAN+rVV10 single point of a molecule in the DFT code, with a search for lower electronic states (5 atoms): 30 s on 8 vCPUs (AMD EPYC).", "search for the step's paths with the learned potential PET-MAD and D3(BJ) (101 atoms): 2,914 s on 32 vCPUs (AMD EPYC).", "r²SCAN+rVV10 search for saddles and their ends in the DFT code, with the learned potential PET-MAD choosing the steps (101 atoms): 54,044 s on 32 vCPUs (Intel Xeon).", "search for the lowest product with the learned potential PET-MAD and D3(BJ) (101 atoms): 324 s on 16 vCPUs (Intel Xeon).", "r²SCAN+rVV10 search near a path's top in the DFT code, with the learned potential PET-MAD choosing the steps (101 atoms): 5,301 s on 16 vCPUs (Intel Xeon).", "rev-vdW-DF2 single point, with a search for lower electronic states, 6 runs (96 to 101 atoms): 375 to 848 s each on 32 vCPUs (AMD EPYC, Intel Xeon).", "optB88-vdW single point, with a search for lower electronic states, 6 runs (96 to 101 atoms): 315 to 1,490 s each on 32 vCPUs (AMD EPYC, Intel Xeon).", "RPBE single point, with a search for lower electronic states, 6 runs (96 to 101 atoms): 644 to 1,609 s each on 32 vCPUs (AMD EPYC, Intel Xeon).", "rev-vdW-DF2 single point of a molecule in the DFT code, with a search for lower electronic states (5 atoms): 24 s on 8 vCPUs (AMD EPYC).", "optB88-vdW single point of a molecule in the DFT code, with a search for lower electronic states (5 atoms): 24 s on 8 vCPUs (AMD EPYC).", "RPBE single point of a molecule in the DFT code, with a search for lower electronic states (5 atoms): 12 s on 8 vCPUs (AMD EPYC).", "r²SCAN+rVV10 force constants by finite differences in the DFT code, 8 runs (96 to 101 atoms): 806 to 4,646 s each on 16 vCPUs (AMD EPYC, Intel Xeon).", "r²SCAN+rVV10 force constants by finite differences in the DFT code (5 atoms): 136 s on 8 vCPUs (Intel Xeon)."]}